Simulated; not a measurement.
{"formula": "CdTiO3", "space_group": "Pnma", "property": "orbital make-up of the electronic states", "method": {"name": "r²SCAN, with Löwdin's projections of the states", "program": "our DFT code", "known_error": "In our tests on 61 crystals, our DFT code and VASP agreed within 0.05 eV on a centre and 1 point on a share nine times in ten, but another choice of orbitals often changes a share by 10 to 60% of itself, and typically moves a centre by 0.1 eV, or by 0.3 for an early metal's d and 0.7 for a metal's p."}, "notes": ["Our DFT code projects the states on free atoms' orbitals, made orthogonal by Löwdin's method, and our own script averages over energy, so counts and shares are approximate.", "A shell's centre is the mean energy of the middle 80% of its filled states, over all its element's atoms, and its marks are the means around their 10% and 90% points. Its count includes its share of the bonds, so a formally empty shell has one too.", "What a shell has below the lowest energy that is counted, as in the 2s bands of N, O and F, is left out, so its count can be short.", "In our tests against measurement (in arXiv:1505.05245 and arXiv:2007.11150), r²SCAN put the d states of Zn and Cd 1.6 to 3.2 eV too high.", "Energies are from the valence-band top, and states are counted down to −12 eV, or −17 for Cd 4d. A shell may have gaps between its marks, so its centre is a mean and needn't be a level. Weight in a distant band can pull a mark far out, and the centre too.", "The shares of the highest filled and the lowest empty state are means over any states that are degenerate with them. Those within 0.3 eV can differ, since a flatter band nearby can outweigh that state.", "The rest of the states lies in shells that aren't named, such as most elements' outer s, or in no orbital, as between the atoms. Most metals' empty p shells aren't projected on, so their neighbours' counts and shares take in part of that weight.", "The remaining notes are on the crystal's structure and ground state.", "A real form can lie above another if it is made at high pressure or temperature. DFT can also misrank two forms, as r²SCAN puts rutile above anatase, and hcp Co above bcc.", "The gap in r²SCAN is typically 20 to 30% too narrow, by our tests."], "caution": "The crystal's structure or ground state is in some doubt; see the notes after the results.", "structure": {"cell": {"a": 5.426, "b": 7.623, "c": 5.307}, "sites": [["Cd", "4c", 0.0405, 0.25, 0.4908], ["Ti", "4a", 0, 0, 0], ["O", "4c", 0.4713, 0.25, 0.5912], ["O", "8d", 0.2035, 0.5477, 0.7009]], "relaxed_in": "r²SCAN", "starting_structure": "a calculated one from the Materials Project"}, "values": {"filled_shells": {"Cd 4d": {"electrons_per_atom": 9.9, "centre_eV": -6.43, "lower_mark_eV": -6.8, "upper_mark_eV": -4.8}, "Ti 3d": {"electrons_per_atom": 2.0, "centre_eV": -3.21, "lower_mark_eV": -4.9, "upper_mark_eV": -1.1}, "O 2p": {"electrons_per_atom": 5.0, "centre_eV": -2.21, "lower_mark_eV": -4.7, "upper_mark_eV": -0.4}}, "shares_within_0.3_eV_of_the_valence_band_top_percent": {"O 2p": 93, "Cd 4d": 5, "Ti 3d": 1, "the rest": 1}, "shares_within_0.3_eV_of_the_conduction_band_bottom_percent": {"Ti 3d": 95, "O 2p": 4, "the rest": 1}, "shares_of_the_highest_filled_state_percent": {"O 2p": 91, "Cd 4d": 5, "Ti 3d": 2, "the rest": 1}, "shares_of_the_lowest_empty_state_percent": {"Ti 3d": 99, "O 2p": 1}}, "ground_state": {"method": "r²SCAN", "program": "our DFT code", "energy_above_hull_meV_per_atom": 27, "magnetic_order": "none"}, "notes_on_the_results": {"notes": ["The remaining notes are on the crystal's structure and ground state.", "The crystal lies 27 meV per atom above another structure of this formula, one from the Materials Project in space group R-3."]}, "run_times": {"this_property": ["Our DFT code, r²SCAN single point with density of states (20 atoms, 100 k-points, 880-point k-mesh for the density of states): 25 s on 16 vCPUs (AMD EPYC)."]}}